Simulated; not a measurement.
{"property": "core-level binding energies and their shifts (XPS)", "surface": "bare RuAl(110)", "species": "Cl2 (chlorine), after a reaction on the surface. It is split into 2 × Cl (bonded to the surface's Al and Ru). Within the adsorbate 1 Cl–Cl bond opened.", "structure_from": "r²SCAN+rVV10 in our DFT code relaxed it, after a search with a learned potential. That search was for the whole adsorbate and met this product on the way, so other products may lie lower, and the barrier to it wasn't calculated. In that functional it lies at -5.12 eV from the clean slab and the free adsorbate.", "series": ["Core levels of the products of the adsorption of the halogens on bare RuAl(110), changing the halogen", "Core levels of the products of the adsorption of chlorinating gases on bare RuAl(110), changing the gas", "Core levels of the products of the adsorption of Cl2 on bare silicides and aluminides, changing the compound"], "slab": "The slab was cut from the bulk crystal, with 4 atomic layers. The lowest 2 are held at the bulk's places. Here its cell has 32 Ru, 32 Al and 2 Cl in all, on 1.00 nm², which makes 1.00 of the added species per nm².", "definition": "A binding energy is the energy that takes one electron out of that atom's core shell, with the other electrons relaxed and the nuclei held, as in the main line of an X-ray photoelectron spectrum (XPS). It counts from the Fermi level. For a shift from a gas, the clean face's work function is added. A shift is this line less the other, so that a positive one is a higher binding energy. Its initial-state part is the change in the depth of the shell's Kohn–Sham level without a hole, and its final-state part is the rest, which is negative where the hole is better screened. Satellites, multiplets and vibrations are left out.", "method": "Plane-wave PAW DFT in VASP 6.6.1, in r²SCAN, RPBE and PBEsol, all on that one structure, with a cutoff of 450 eV, real-space projectors, Gaussian smearing of 0.15 eV, a Γ-centred 3×3 mesh, and the Coulomb kernel cut off across the vacuum. The PAW files are Ru, Al_GW and Cl_GW. Each energy is the difference of two self-consistent total energies, with and without the hole (ΔSCF). The hole is spherical and has no spin, and the rest of the core is frozen. The runs have no spin. The electron goes to the Fermi level. Our own classical correction, for a charge and its mirror image with the calculated dipole, takes out the repulsion of the hole's periodic images. Charges are Bader's, from critic2, and count the hole's own. They're only a rough guide to a shift, since a hole makes its atom's basin swell, and the border between two atoms of one element moves easily. So a species' gain of Bader electrons overstates what the hole draws from the slab, most of all where its atom is bonded to the surface. A bond here is a distance within about 0.4 Å of the sum of two covalent radii.", "scale": "The calculation gives only differences, so each functional is made to match one measured line of each element, which no shift depends on: Cl 2p3/2 at 207.39 eV in HCl gas (as given by Beach, 1985); Ru 3d5/2 at 280 eV from the Fermi level in ruthenium (as given by the X-Ray Data Booklet); Al 2p3/2 at 72.7 eV from the Fermi level in aluminium (as given by Preobrajenski et al., 2021).", "known_errors": "Our lab check was on faces of metals, clean and with atoms or small molecules. r²SCAN missed 19 measured shifts of the substrate's own top atoms by 0.07 eV on average, or 20% of their mean size (RPBE by 0.06 eV and PBEsol by 0.06 eV), and by 0.1 at most, and had the right sign in 15 of the 15 of 0.2 eV or more. It missed 34 binding energies by 0.20 eV on average, or 0.05% (RPBE by 0.26 eV and PBEsol by 0.27 eV), and by 0.7 at most. In a change of those from one species or surface to another it missed by 0.29 eV, or 23% of the changes' mean size. That met our own marks. It had no case like this one, with such a species on this sort of substrate, so these values' errors may be larger. The scale of Ru and Al is set in a metallic crystal, and carries over to other materials less well. On such scales r²SCAN's binding energies of gases were off from measurements by -0.1 to +0.1 eV for Sn, -1.2 to -0.3 eV for Ti, -1.1 to -0.3 eV for Cr, +0.3 to +0.4 eV for Fe and +0.2 to +0.9 eV for Co (at most 0.3%), and no other element was tested. A distance between such a line and another element's has that error too, and shifts between like compounds should be surer. On the molecules by which we chose the PAW files, r²SCAN's shifts differed on average from those of all-electron PySCF, whose whole core relaxes, by 0.09 eV for Cl (3%; 7 molecules; 0.03 eV in the final-state part alone), 0.34 eV for Ru (5%; 3 molecules; 0.07 eV in the final-state part alone) and 0.15 eV for Al (6%; 6 molecules; 0.09 eV in the final-state part alone). In tests on Al, Cu or Ru, a line moved by 0.02 eV on average and 0.07 at most with the holes twice as far apart, at the same coverage (6 holes, in PBEsol); by 0.01 eV on average and 0.02 at most with a finer k-mesh (6 holes, in PBEsol); by 0.04 eV on average and 0.14 at most with a cutoff of 600 eV and exact projectors (6 holes, in r²SCAN). At the top of a tall species the holes' distance moved one by 0.11 eV. No thicker slab of a metal was tested. No shift of a surface species from a free molecule was checked against measurements, and such a one also has the error of the face's vacuum level. The lines are for this coverage, and include the field of the species in the other cells. In three PBEsol tests outside metals, a quarter of the coverage moved a line by 0.14 to 0.37 eV, or 14 to 27% of the species' change to the vacuum level. A line also depends on its structure: bonds 0.02 Å shorter moved one molecule's Hf 4f by 0.22 eV.", "substrate": {"about": "Its own lines are of a hole in a supercell of 128 atoms of the bulk crystal, at the slab's calculated lattice. The scales' crystals have lattices of their own, so even a pure metal's line can differ a little from the one that sets its scale.", "binding_energy_eV": {"Ru 3d5/2": {"r²SCAN": 278.67, "RPBE": 278.71, "PBEsol": 278.68}, "Al 2p3/2": {"r²SCAN": 71.62, "RPBE": 71.71, "PBEsol": 71.67}}, "clean_face's_work_function_eV": {"r²SCAN": 4.75, "RPBE": 4.58, "PBEsol": 4.8}, "work_function_with_the_species_in_r²SCAN_eV": 4.86}, "lines": [{"line": "Cl 2p3/2", "atom": "Cl1", "which_is": "Cl, bonded to Al and 2 Ru of the surface", "atoms_like_it_with_itself": 2, "bond_lengths_ang": {"surface Al": [2.38], "surface Ru": [2.46, 2.51]}, "height_over_the_clean_face's_outermost_heavy_atom_ang": 1.9, "binding_energy_eV": {"r²SCAN": 198.94, "RPBE": 198.98, "PBEsol": 199.03}, "shifts": [{"from": "free Cl2's Cl bonded to Cl", "eV": {"r²SCAN": -4.24, "RPBE": -4.28, "PBEsol": -4.08}, "initial-state_part_in_r²SCAN_eV": -0.53, "final-state_part_in_r²SCAN_eV": -3.71}], "in_r²SCAN": {"bader_charge_without_and_with_the_hole_e": [-0.64, -0.12], "species'_gain_of_bader_electrons_with_the_hole": 0.5, "correction_for_the_hole's_images_already_included_eV": -0.01}}, {"line": "Ru 3d5/2", "atom": "Ru2", "which_is": "surface Ru bonded to 6 Al and 4 Ru, and to Cl of the species", "atoms_like_it_with_itself": 4, "bond_lengths_ang": {"Al": [2.52, 2.55, 2.58, 2.58, 2.63, 2.72], "Ru": [2.94, 2.98, 3.0, 3.04], "species Cl": [2.46]}, "height_over_the_clean_face's_outermost_heavy_atom_ang": 0.1, "binding_energy_eV": {"r²SCAN": 278.66, "RPBE": 278.69, "PBEsol": 278.68}, "shifts": [{"from": "the substrate's own line", "eV": {"r²SCAN": -0.01, "RPBE": -0.02, "PBEsol": 0.0}, "initial-state_part_in_r²SCAN_eV": 0.11, "final-state_part_in_r²SCAN_eV": -0.12}], "in_r²SCAN": {"bader_charge_without_and_with_the_hole_e": [-1.53, -1.4], "correction_for_the_hole's_images_already_included_eV": 0.0}}, {"line": "Al 2p3/2", "atom": "Al3", "which_is": "surface Al bonded to 6 Ru and 3 Al, and to Cl of the species", "atoms_like_it_with_itself": 2, "bond_lengths_ang": {"Ru": [2.53, 2.54, 2.54, 2.55, 2.67, 2.72], "Al": [2.89, 2.96, 3.0], "species Cl": [2.38]}, "height_over_the_clean_face's_outermost_heavy_atom_ang": 0.0, "binding_energy_eV": {"r²SCAN": 72.32, "RPBE": 72.38, "PBEsol": 72.35}, "shifts": [{"from": "the substrate's own line", "eV": {"r²SCAN": 0.7, "RPBE": 0.67, "PBEsol": 0.68}, "initial-state_part_in_r²SCAN_eV": 0.83, "final-state_part_in_r²SCAN_eV": -0.13}], "in_r²SCAN": {"bader_charge_without_and_with_the_hole_e": [1.9, 0.6], "correction_for_the_hole's_images_already_included_eV": 0.0}}], "agreement_of_the_functionals": {"shifts_whose_sign_they_agree_on": 2, "shifts_whose_sign_they_disagree_on": 0, "other_shifts_within_0.1_eV_of_zero_in_one_or_more": 1, "their_mean_span": "0.08 eV, or 5% of the shifts' mean size"}, "clean_face's_top_atoms'_binding_energies_in_r²SCAN_eV": ["Ru bonded to 6 Al and 4 Ru, 0.0 Å deep: 278.53", "Al bonded to 6 Ru and 4 Al, 0.0 Å deep: 71.71", "Al bonded to 8 Ru and 6 Al, 2.1 Å deep: 71.68", "Ru bonded to 8 Al and 6 Ru, 2.1 Å deep: 278.81"], "structure": {"about": "In Å, with z along the outward normal. The atoms with lines are numbered, and the rest of the species and the slab's nearest atoms follow.", "cell_ang": [[11.907, 0.0, 0.0], [-5.954, 8.42, 0.0], [0.0, 0.0, 19.0]], "atoms": ["Cl1 0.00 0.00 0.00", "Ru2 1.41 -0.86 -1.83", "Al3 -0.07 1.42 -1.90", "Cl 2.85 2.61 0.00", "Al 2.92 1.19 -1.90", "Ru 1.44 3.47 -1.83", "Ru 4.38 3.42 -1.82", "Ru -1.53 -0.81 -1.82", "Al 2.87 -2.92 -1.89", "Ru -1.56 3.47 -1.91", "Ru -1.55 1.31 -3.97", "Ru 1.42 1.30 -3.96", "Al -0.07 -0.81 -3.95", "Al -0.09 -2.97 -1.93", "Al 2.90 -0.81 -3.99", "Al -0.05 3.42 -3.99", "Al -3.03 1.33 -1.88", "Ru 1.43 -2.91 -3.99", "Ru 4.41 -0.86 -1.91", "Al -3.02 -2.84 -1.93"]}, "run_times": ["the ground state of a slab in VASP, in PBEsol and then RPBE and then r²SCAN (66 atoms): 933 s on 16 vCPUs (AMD EPYC).", "a core hole of a slab in VASP, in PBEsol and then RPBE and then r²SCAN, 3 runs (66 atoms): 824 to 1,024 s each on 16 vCPUs (AMD EPYC, Intel Xeon)."]}